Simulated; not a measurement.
{"property": "capture of carriers at a defect's level", "host": "monoclinic HfO₂", "formula": "HfO2", "space_group": "P2_1/c", "defect": "P on a site of O", "symbol": "P_O", "level": "(+2/+1)", "lies_on": "site 2 of O's 2 kinds (3 Hf at a mean 2.08 Å in the crystal)", "series": ["Capture at the levels of P_O in monoclinic HfO₂", "Capture at the (+2/+1) level of P_O in monoclinic HfO₂, alone and with a neighbouring defect", "Capture at the (+2/+1) level of defects on a site of O in monoclinic HfO₂", "Capture at the (+2/+1) level of P on an anion's site, in several hosts"], "method": "Every value is calculated by DFT, and not measured, in our plane-wave PAW DFT code. Each is under its method's name: the screened hybrid HSE06; DD-r²SCAN, which is r²SCAN with a share of 1/ε∞ = 0.22 of unscreened exact exchange; the middle-range hybrid HISS; or plain r²SCAN, whose gap is too narrow. The cell has 144 sites, on r²SCAN's lattice, with one mean-value k-point and smooth cutoffs centred on 510 eV (HSE06 and HISS) and 540 eV (DD-r²SCAN and r²SCAN). Each charge's start came from a search of many sites, shapes and spins in r²SCAN and HSE06. HSE06 relaxed those starts. To find two states that a downhill path joins, one charge's structure is then given the other charge and relaxed. Each method relaxed both states at those spins, and followed each along the line through the minima, with closed shells kept unpolarised. Lower electronic states were searched for at both minima's structures, and not at the other points. The points take a looser SCF tolerance than the default, which moved a test's energy by under 0.2 meV. Where the carrier leaves its orbital on the defect, the difference of the two curves is extended as a straight line. Levels have Kumagai and Oba's correction (Phys. Rev. B 89, 195205), and count from that method's own band edges. The ions beyond the cell are added, as a second vibration that a point charge displaces, to the relaxation energies, Huang–Rhys factors, light, barriers and cross-sections. Cross-sections follow Alkauskas, Yan and Van de Walle (Phys. Rev. B 90, 075202), on each method's anharmonic curves. All take HSE06's electron–phonon coupling with the bands within 26 meV of the edge, uncorrected for the cell's charge, and a point charge's Sommerfeld factor at HSE06's harmonic mean mass. That analysis is by our own code. There is no spin–orbit coupling, dispersion term, vibrational entropy or narrowing of the gap by vibrations.", "lab_check": {"result": "This kind missed most of the marks that were set before it was compared with measurements. Only its levels passed. The figures are HSE06's, mostly for Si, Ge and GaN, and no gate oxide or silicon nitride was checked.", "levels": "Passed in HSE06 and DD-r²SCAN, and missed in the other two. 55 of 57 were found, and missed by 0.13 eV on average (10% of the gap), and by up to 0.67. DD-r²SCAN's missed by 0.13, HISS's by 0.18 and r²SCAN's by 0.28. Differences within a host missed by 0.14 eV, which is 90% of their mean size, though those over 0.2 eV had the right sign in 93% of pairs. The only three in oxides (Ga₂O₃ and ZnO) were all about 0.4 eV too shallow (34 to 71% of their depth). HSE06's gaps of GaN and AlN are 8% too narrow, and the other hybrids' 5 to 16% too wide. Oxides' gaps may be further off.", "relaxation_energies": "Missed. 20 were too large by 0.17 eV on average (53% of the measured mean), as an offset and not a factor, and the other hybrids' were larger still. In GaN about 0.07 eV of that comes from how the measured ones are defined. Changes within a host were good to 28%, and those over 0.1 eV had the right sign in 96% of pairs. Ten phonon energies were 37% too low, largely as they leave out the ions beyond the cell.", "light": "Missed. All 16 energies were too low, by 0.45 eV on average (17%; DD-r²SCAN's missed by 12% and HISS's by 11%) and by up to 1.3 in ZnO, though changes over 0.2 eV within a host all had the right sign. Ten widths in GaN were within 11% on average, but their order was unreliable.", "cross_sections": "Missed badly. 30 of 44 got a value. The 16 that release under three times their relaxation energy were off by a median factor of 10, and by up to 10⁵. The other 14 were off by a median factor of about 6,000, and by up to 10¹⁰ or more, nearly all too low, as were all 7 at attractive centres.", "barriers": "Missed. The cross-sections' own had a value for only 11, which missed by 0.02 eV on average, or as much as their size. Of the 16 classical barriers on the curves, 8 were under 0.1 eV, and the rest were 0.12 to 2.3 eV. So a high barrier or a small cross-section here doesn't show that the real capture is slow."}, "known_error": "A random sample, of 69 levels of 25 defects, was repeated in HSE06 in a cell about twice as large, at one k-point. In gaps over 2 eV the levels moved by 0.3% of the gap on average, the relaxation energies by 1.5% of their mean and the barriers by 5% of theirs. In narrower gaps those were 1.3%, 7% and 27%, the last mostly in a few cases. Cross-sections typically moved under twofold, but at worst by over 10⁵ (in Ge). By the later, fuller set of those repeats, about one in nine distances between the minima, and one in seven Huang–Rhys factors, moved by 10% or more. Searching 26 crossings in all coordinates changed their barriers by about 20% of their mean, and lowered 5 by over 0.1 eV. In a small cell, VASP's HSE06 repeated 172 sums of the two relaxation energies to 0.3% of their mean in the wider gaps, and to 0.5% in the narrower. In one more it ended in another electronic state, and was 55% higher. A barrier that rests on an extended curve is rough. Searching 47 defects again, with three times the random moves, found a state that was over 0.1 eV lower at 5 of their 154 stable charges (3%), all in oxides.", "definitions": "Q is the mass-weighted distance along the straight line from the higher charge's minimum (x = 0) to the lower's (x = 1). A charge's relaxation energy is its energy at the other's structure above its own minimum. Its phonon energy is from the cell's curvature along Q about that minimum, and its Huang–Rhys factor counts the phonons in its relaxation. A barrier on the curves is the least classical energy at which the two states meet, with the carrier at its band's edge. Tunnelling or a crossing off the line can make a real activation energy far lower, and a repulsive centre's field adds to it. Marcus's is (released − λ)²/4λ, for the mean relaxation energy λ, where the two are within twofold. A capture is inverted if it releases more than the final charge's relaxation energy. Light's energies are vertical ones, between the level and that band's edge. They're given where they lie in the gap and both charges keep the carrier on the defect, and don't show that it glows. A width is at half height, for a Gaussian. It takes one vibration along the line for all those in the cell, and so is narrower than they would give wherever soft and stiff ones both take part. A cross-section is for direct capture by many phonons alone, into one final structure, and is the coefficient over √(3kT/m), with the density-of-states mass. It leaves out capture through excited or hydrogen-like states, other vibrations, Auger capture and light, so a real one can be far larger. The carrier is taken to be in its band, though many oxides trap holes by themselves. A host's atom between the sites, with an empty site beside it, has sometimes just swung aside by about 1 Å, with its bonds whole. A small v is a vacancy.", "notes_with_values_in_HSE06_unless_they_name_another_method": ["In this host HSE06 traps a hole with no defect, about 0.11 eV from its band's edge. So a defect binds one only by as much as its level is deeper than that.", "Some of these results are doubtful; see the notes after them."], "band_gap_eV": {"HSE06": 5.72, "DD-r²SCAN": 6.58, "HISS": 6.58, "r²SCAN": 4.59}, "level_above_valence_band_eV": {"HSE06": 2.65, "DD-r²SCAN": 3.12, "HISS": 3.21, "r²SCAN": 1.94}, "distance_between_the_minima_u½Å": {"HSE06": 2.35, "DD-r²SCAN": 2.38, "HISS": 2.37, "r²SCAN": 2.34}, "longest_move_of_an_atom_Å": {"HSE06": 0.19, "DD-r²SCAN": 0.19, "HISS": 0.18, "r²SCAN": 0.19}, "part_of_each_relaxation_energy_from_ions_beyond_the_cell_eV": 0.28, "states": [{"charge": 2, "net_spin_μB": 1, "structure_in_HSE06": "One P lies between the sites, with 1 O at 1.68 Å and 3 Hf at 2.50 to 2.82 Å. A 3-fold site of O is empty, 1.55 Å from the P.", "relaxation_energy_eV": {"HSE06": 0.97, "DD-r²SCAN": 1.0, "HISS": 1.04, "r²SCAN": 0.91}, "phonon_energy_meV": {"HSE06": 33, "DD-r²SCAN": 33, "HISS": 34, "r²SCAN": 31}, "Huang_Rhys_factor": {"HSE06": 25.0, "DD-r²SCAN": 25.0, "HISS": 26.0, "r²SCAN": 23.0}}, {"charge": 1, "net_spin_μB": 0, "structure_in_HSE06": "One P lies between the sites, with 1 O at 1.75 Å and 3 Hf at 2.43 to 2.67 Å. A 3-fold site of O is empty, 1.40 Å from the P.", "relaxation_energy_eV": {"HSE06": 0.98, "DD-r²SCAN": 1.01, "HISS": 1.05, "r²SCAN": 0.93}, "phonon_energy_meV": {"HSE06": 33, "DD-r²SCAN": 33, "HISS": 34, "r²SCAN": 32}, "Huang_Rhys_factor": {"HSE06": 25.0, "DD-r²SCAN": 26.0, "HISS": 26.0, "r²SCAN": 24.0}}], "electron_capture": {"reaction": "P_O(+2) + e⁻ → P_O(+1)", "centre": "attractive", "energy_released_eV": {"HSE06": 3.07, "DD-r²SCAN": 3.46, "HISS": 3.37, "r²SCAN": 2.65}, "Marcus's_barrier_eV": {"HSE06": 1.13, "DD-r²SCAN": 1.49, "HISS": 1.29, "r²SCAN": 0.81}, "emitted_light_eV": {"HSE06": 2.09, "DD-r²SCAN": 2.45, "HISS": 2.32, "r²SCAN": 1.72}, "its_width_at_0_K_eV": {"HSE06": 0.5, "DD-r²SCAN": 0.51, "HISS": 0.52, "r²SCAN": 0.49}, "absorbed_light_that_frees_the_carrier_eV": {"HSE06": 4.04, "DD-r²SCAN": 4.46, "HISS": 4.4, "r²SCAN": 3.56}, "doubts_on_the_cross_section": "In HSE06 the capture releases over three times its relaxation energy, where one vibration gives far too little, and other routes usually take over. An attractive centre often captures much faster through its hydrogen-like states.", "direct_multiphonon_cross_section_at_300_K_cm²": {"HSE06": 1.3e-24, "DD-r²SCAN": "under 1e-24", "HISS": "under 1e-24", "r²SCAN": 6e-22}, "in_HSE06": {"coupling_eV_per_u½Å": 0.0066, "coupling_taken_at": "P_O(+1)", "Sommerfeld_factor_at_300_K": 21.0, "coefficient_at_300_K_cm³_per_s": 1.2e-17, "cross_section_cm²": {"150 K": "under 1e-24", "450 K": 2.6e-23}}}, "hole_capture": {"reaction": "P_O(+1) + h⁺ → P_O(+2)", "centre": "repulsive", "energy_released_eV": {"HSE06": 2.65, "DD-r²SCAN": 3.12, "HISS": 3.21, "r²SCAN": 1.94}, "barrier_rests_on_an_extended_curve_in": "DD-r²SCAN and HISS", "Marcus's_barrier_eV": {"HSE06": 0.71, "DD-r²SCAN": 1.11, "HISS": 1.12, "r²SCAN": 0.28}, "emitted_light_eV": {"HSE06": 1.68, "DD-r²SCAN": 2.12, "HISS": 2.17, "r²SCAN": 1.03}, "its_width_at_0_K_eV": {"HSE06": 0.5, "DD-r²SCAN": 0.51, "HISS": 0.52, "r²SCAN": 0.48}, "absorbed_light_that_frees_the_carrier_eV": {"HSE06": 3.63, "DD-r²SCAN": 4.13, "HISS": 4.26, "r²SCAN": 2.87}, "direct_multiphonon_cross_section_at_300_K_cm²": {"HSE06": "under 1e-24", "DD-r²SCAN": "under 1e-24", "HISS": "under 1e-24", "r²SCAN": 2.8e-21}, "in_HSE06": {"coupling_eV_per_u½Å": 0.0092, "coupling_taken_at": "P_O(+2)", "Sommerfeld_factor_at_300_K": 0.0014}}, "agreement_between_methods": {"the_level_lies": {"in the gap's lower half": "HSE06, DD-r²SCAN, HISS and r²SCAN"}, "the_lower_barrier_on_the_curves_is": {"the hole's": "HSE06, DD-r²SCAN, HISS and r²SCAN"}, "the_electron's_capture_is": {"inverted": "HSE06, DD-r²SCAN, HISS and r²SCAN"}, "the_hole's_capture_is": {"inverted": "HSE06, DD-r²SCAN, HISS and r²SCAN"}, "range_of_λ_among_the_hybrids_as_percent_of_its_mean": 7}, "atoms_in_HSE06": {"orbital_that_takes_the_carrier": "By Löwdin's projections at x = 0.5 and one k-point, which can make like atoms differ, it has 51% on P1 (mostly p), 11% on Hf1 (mostly d) and 8% on Hf3 (mostly d), and 1% on the half of the atoms that is furthest from the defect.", "bonds_and_near_distances_that_change_most_Å_from_+2_to_+1": ["Hf1–P1 2.824 → 2.675", "Hf5–O1 2.268 → 2.192", "Hf3–P1 2.501 → 2.426", "O9–Hf6 2.280 → 2.207", "O1–P1 1.682 → 1.747", "O6–Hf3 2.115 → 2.166"], "columns": "atom | place at x = 0, in Å from the defect's middle | move to x = 1, in Å | moments at x = 0 and 1, in μB | Bader charges likewise", "nearest_atoms": ["P1 | -0.35 -0.67 0.17 | 0.05 0.14 -0.01 | 0.48 0.00 | 0.23 -0.28", "O1 | -0.14 -1.81 -1.04 | -0.06 0.07 -0.04 | 0.07 0.00 | -1.48 -1.44", "Hf1 | -1.54 1.82 -0.45 | 0.03 -0.04 0.00 | 0.10 0.00 | 2.68 2.63", "Hf3 | 1.86 -0.90 -0.97 | -0.03 -0.02 0.05 | 0.07 0.00 | 2.62 2.58", "O2 | -0.09 -0.11 2.45 | -0.06 0.12 0.14 | 0.05 0.00 | -1.33 -1.34", "O3 | 2.59 0.25 0.69 | 0.06 -0.01 0.02 | 0.01 0.00 | -1.42 -1.42", "O4 | -0.58 2.34 1.34 | 0.01 0.02 0.00 | 0.01 0.00 | -1.37 -1.37", "Hf4 | -1.84 -1.27 2.17 | 0.06 0.03 -0.02 | 0.01 0.00 | 2.70 2.69", "O6 | 0.79 -0.10 -2.61 | 0.02 -0.02 -0.05 | 0.00 0.00 | -1.37 -1.38", "O7 | -0.69 -2.92 1.54 | -0.02 -0.02 0.01 | 0.03 0.00 | -1.35 -1.35", "O8 | -0.17 3.12 -1.19 | 0.00 0.00 -0.01 | 0.00 0.00 | -1.36 -1.37", "O9 | -2.02 0.28 -1.82 | -0.06 0.01 -0.05 | 0.04 0.00 | -1.40 -1.41", "Hf5 | -0.94 -1.23 -3.08 | 0.00 0.01 0.00 | 0.01 0.00 | 2.78 2.78", "Hf6 | -3.18 1.31 -3.49 | 0.00 0.00 0.00 | 0.01 0.00 | 2.78 2.77"]}, "curves_in_HSE06": {"columns": "x | Q in u½Å | the cell's energy in eV above its own minimum, of P_O(+2) | of P_O(+1). Brackets mark a point that the curve leaves out, as one charge's electrons are changing their state there or before it, and a dash one that wasn't obtained.", "points": ["-1.93 | -4.54 | 2.589 | (5.487)", "-1.41 | -3.32 | 1.397 | 3.878", "-0.93 | -2.17 | 0.600 | 2.527", "-0.45 | -1.05 | 0.141 | 1.453", "0.00 | 0.00 | 0.000 | 0.699", "0.25 | 0.59 | 0.043 | 0.395", "0.50 | 1.17 | 0.173 | 0.176", "0.75 | 1.76 | 0.388 | 0.044", "1.00 | 2.35 | 0.686 | 0.000", "1.45 | 3.39 | 1.419 | 0.141", "1.92 | 4.50 | 2.462 | 0.601", "2.40 | 5.63 | (3.758) | 1.401", "2.91 | 6.82 | – | 2.602"]}, "host_crystal": {"primitive_cell_Å": ["5.1136 0.0000 -0.0068", "0.0000 5.1816 0.0000", "-0.8647 0.0000 5.2237"], "supercell_matrix": [[-1, 2, -1], [1, 2, 1], [2, -1, -1]], "nearest_image_Å": 12.4, "means_over_directions_in_r²SCAN": {"optical_permittivity": 4.55, "static_permittivity": 17.6, "mean_longitudinal_optical_phonon_meV": 83}, "masses_of_one_band_and_valley_in_HSE06": {"electron": {"density_of_states": 1.6, "harmonic_mean": 1.3}, "hole": {"density_of_states": 3.1, "harmonic_mean": 2.7}}}, "notes_on_the_results": {"notes_with_values_in_HSE06_unless_they_name_another_method": ["In P_O(+2), P has left its site.", "P_O(+2) is never the lowest charge (a negative U), by at least 0.56 eV: +3 and +1 are equal at 3.17 eV from the valence band's edge, though their lowest states and its own aren't all on one kind of site.", "This P_O(+1) lies 0.04 eV above the lowest that was found at that charge. The level between the two charges' lowest states is at 2.61 eV from the valence band's edge.", "In P_O(+1), P has left its site."]}, "run_times": ["HSE06 relaxation and search for lower electronic states in our DFT code, 3 runs (144 atoms): 33 to 41 s each on one H200.", "HSE06 in our DFT code: both charges' relaxations, the points of both curves, and the searches for lower electronic states (144 atoms): 241 s on one H200.", "HSE06 relaxation of the perfect supercell, and band edges in the primitive cell, in our DFT code (144 atoms): 19 s on one H200.", "HSE06 electron–phonon couplings with the band edges in our DFT code (144 atoms): 150 s on one H200.", "DD-r²SCAN in our DFT code: both charges' relaxations, the points of both curves, and the searches for lower electronic states (144 atoms): 269 s on one H200.", "DD-r²SCAN relaxation of the perfect supercell, and band edges in the primitive cell, in our DFT code (144 atoms): 17 s on one H200.", "HISS in our DFT code: both charges' relaxations, the points of both curves, and the searches for lower electronic states (144 atoms): 352 s on one H200.", "HISS relaxation of the perfect supercell, and band edges in the primitive cell, in our DFT code (144 atoms): 49 s on one H200.", "r²SCAN in our DFT code: both charges' relaxations, the points of both curves, and the searches for lower electronic states (144 atoms): 933 s on 32 vCPUs (AMD EPYC).", "r²SCAN relaxation of the perfect supercell, and band edges in the primitive cell, in our DFT code (144 atoms): 20 s on 32 vCPUs (AMD EPYC)."]}